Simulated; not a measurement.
{"series": "RuO(tmm)* → Ru(tmm)* + O* (tmm is trimethylenemethane, C4H6), on the clean faces of conductors", "what_changes": "the face", "about": "These values are gathered from the members' own records, and the series may have further members that aren't given here. A pair of members is compared in the methods that have both. The methods disagree on it if two put it in opposite orders, each by more than any stated margin, and it's otherwise too close to tell if one is within that margin. Signs are counted likewise. A percentage is null where the mean size is within the margin. Agreement between methods doesn't show that they're right.", "quantities": [{"quantity": "the reaction's energy, in eV", "methods_and_checks": ["Plane-wave PAW DFT. rev-vdW-DF2 made the structures and vibrations, from starts that learned potentials proposed, and r²SCAN+rVV10, optB88-vdW and RPBE are single points on those structures. optB88-vdW is close kin to rev-vdW-DF2, so their agreement shows little, and RPBE has no dispersion, so it binds large fragments too weakly. A star marks what is adsorbed. Each fragment is alone in its cell on a clean face, where a film that grows is crowded and rough. Energies are electronic, with no zero-point energy unless they say so. Against 9 binding energies of H, O and small molecules on Ru, Rh and Ir, derived from measurements, the mean absolute error was 0.33 eV (29% of the mean size) in rev-vdW-DF2, 0.49 (43%) in r²SCAN+rVV10, 0.33 (29%) in optB88-vdW and 0.29 (25%) in RPBE. In rev-vdW-DF2, all of them were too strong. RPBE's error is mostly that of NH₃ and two alkanes, which it binds too weakly or not at all. In rev-vdW-DF2, 7 differences between them of over 0.2 eV (0.61 on average) were 25% off, and 100% had the right sign. So rev-vdW-DF2 missed our pass mark (0.2 eV and 25%, with differences under 50% off and 85% right in sign). Trends between faces are barely tested. No measured case had a halogen, a precursor or a large ligand, or was on Mo or a compound. In all 26 whole reactions that were checked against tabulated enthalpies (of metal halides, carbonyls and RuO₄), all four methods put the way from the gaseous precursor to the film too far uphill, by a mean 1.6 to 1.9 eV a molecule (47% to 57% of the mean size). Their spread doesn't show this error, and how it's shared among the steps is unknown."], "members": [{"member": "Ru(0001)", "rev-vdW-DF2": -0.17, "r²SCAN+rVV10": -0.25, "optB88-vdW": -0.17, "RPBE": -0.06}, {"member": "Ru(10-11)", "rev-vdW-DF2": -0.12, "r²SCAN+rVV10": -0.14, "optB88-vdW": -0.12, "RPBE": -0.19}, {"member": "Ru(10-15)", "rev-vdW-DF2": -0.03, "r²SCAN+rVV10": -0.01, "optB88-vdW": -0.08, "RPBE": -0.18}], "agreement": {"margin": 0.05, "all methods but RPBE": {"on_each_member's_sign": {"agree": 2, "disagree": 0, "too_close_to_tell": 1}, "on_each_pair's_order": {"agree": 1, "disagree": 0, "too_close_to_tell": 2}}, "all methods": {"on_each_member's_sign": {"agree": 2, "disagree": 0, "too_close_to_tell": 1}, "on_each_pair's_order": {"agree": 0, "disagree": 2, "too_close_to_tell": 1}}, "r²SCAN+rVV10 against rev-vdW-DF2": {"on_each_member's_sign": {"agree": 2, "disagree": 0, "too_close_to_tell": 1}, "on_each_pair's_order": {"agree": 2, "disagree": 0, "too_close_to_tell": 1}, "mean_difference": -0.0267, "mean_absolute_difference_as_percent_of_the_mean_size": 37.5, "mean_absolute_difference_in_changes_between_members_as_percent_of_their_mean_size": 71.4}, "optB88-vdW against rev-vdW-DF2": {"on_each_member's_sign": {"agree": 2, "disagree": 0, "too_close_to_tell": 1}, "on_each_pair's_order": {"agree": 1, "disagree": 0, "too_close_to_tell": 2}, "mean_difference": -0.0167, "mean_absolute_difference_as_percent_of_the_mean_size": 15.6, "mean_absolute_difference_in_changes_between_members_as_percent_of_their_mean_size": 35.7}, "RPBE against rev-vdW-DF2": {"on_each_member's_sign": {"agree": 2, "disagree": 0, "too_close_to_tell": 1}, "on_each_pair's_order": {"agree": 0, "disagree": 1, "too_close_to_tell": 2}, "mean_difference": -0.0367, "mean_absolute_difference_as_percent_of_the_mean_size": 103.1, "mean_absolute_difference_in_changes_between_members_as_percent_of_their_mean_size": 185.7}}}, {"quantity": "the barrier, as the rise from the reactants to the highest of them, the top and the products, in eV", "methods_and_checks": ["Plane-wave PAW DFT. rev-vdW-DF2 made the structures and vibrations, from starts that learned potentials proposed, and r²SCAN+rVV10, optB88-vdW and RPBE are single points on those structures. optB88-vdW is close kin to rev-vdW-DF2, so their agreement shows little, and RPBE has no dispersion, so it binds large fragments too weakly. A star marks what is adsorbed. Each fragment is alone in its cell on a clean face, where a film that grows is crowded and rough. Energies are electronic, with no zero-point energy unless they say so. Against 15 barriers of small molecules on Ru, Rh, Ir and NiAl, derived from measurements (three are those of functionals that match molecular beams, one of them RPBE), the mean absolute error was 0.41 eV (46% of the mean size) in rev-vdW-DF2, 0.50 (55%) in r²SCAN+rVV10, 0.35 (39%) in optB88-vdW and 0.16 (18%) in RPBE. On average rev-vdW-DF2 put the 7 from the gas 0.56 eV (77%) too low, the 5 splittings on the surface 0.29 eV (31%) too low and the 3 recombinations 0.28 eV (22%) too high. In rev-vdW-DF2, 29 differences between them of over 0.2 eV (0.87 on average) were 58% off, and 86% had the right sign. So rev-vdW-DF2 missed our pass mark (0.2 eV and 25%, with differences under 50% off and 85% right in sign). RPBE met it. Trends between faces are barely tested. No measured case had a halogen, a precursor or a large ligand, or was on Mo or a silicide. In all 26 whole reactions that were checked against tabulated enthalpies (of metal halides, carbonyls and RuO₄), all four methods put the way from the gaseous precursor to the film too far uphill, by a mean 1.6 to 1.9 eV a molecule (47% to 57% of the mean size). Their spread doesn't show this error, and how it's shared among the steps is unknown."], "members": [{"member": "Ru(0001)", "note": "On a rigid slab the saddle has no imaginary mode, so its lowest one is left out of the rates.", "rev-vdW-DF2": 0.5, "r²SCAN+rVV10": 0.54, "optB88-vdW": 0.39, "RPBE": 0.52}, {"member": "Ru(10-11)", "rev-vdW-DF2": 0.54, "r²SCAN+rVV10": 0.58, "optB88-vdW": 0.57, "RPBE": 0.53}, {"member": "Ru(10-15)", "rev-vdW-DF2": 0.78, "r²SCAN+rVV10": 0.86, "optB88-vdW": 0.7, "RPBE": 0.71}], "agreement": {"margin": 0.05, "all methods but RPBE": {"on_each_member's_sign": {"agree": 3, "disagree": 0}, "on_each_pair's_order": {"agree": 2, "disagree": 0, "too_close_to_tell": 1}}, "all methods": {"on_each_member's_sign": {"agree": 3, "disagree": 0}, "on_each_pair's_order": {"agree": 2, "disagree": 0, "too_close_to_tell": 1}}, "r²SCAN+rVV10 against rev-vdW-DF2": {"on_each_member's_sign": {"agree": 3, "disagree": 0}, "on_each_pair's_order": {"agree": 2, "disagree": 0, "too_close_to_tell": 1}, "mean_difference": 0.0533, "mean_absolute_difference_as_percent_of_the_mean_size": 8.8, "mean_absolute_difference_in_changes_between_members_as_percent_of_their_mean_size": 14.3}, "optB88-vdW against rev-vdW-DF2": {"on_each_member's_sign": {"agree": 3, "disagree": 0}, "on_each_pair's_order": {"agree": 2, "disagree": 0, "too_close_to_tell": 1}, "mean_difference": -0.0533, "mean_absolute_difference_as_percent_of_the_mean_size": 12.1, "mean_absolute_difference_in_changes_between_members_as_percent_of_their_mean_size": 50.0}, "RPBE against rev-vdW-DF2": {"on_each_member's_sign": {"agree": 3, "disagree": 0}, "on_each_pair's_order": {"agree": 2, "disagree": 0, "too_close_to_tell": 1}, "mean_difference": -0.02, "mean_absolute_difference_as_percent_of_the_mean_size": 5.5, "mean_absolute_difference_in_changes_between_members_as_percent_of_their_mean_size": 32.1}}}]}